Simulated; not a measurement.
{"formula": "La3Si2", "space_group": "P4/mbm", "property": "relaxed structure and ground state", "method": {"name": "LAK", "program": "VASP 6.6.1", "in_general": "The crystal is relaxed with density functional theory in VASP, a plane-wave PAW code, using LAK, a meta-GGA functional, with spin. DFT starts from a learned potential's guess (PET-MAD or PET-OMat) where that lies near the starting structure, and from the starting structure too where the guess goes far. A few collinear magnetic orders are tried wherever a moment survives, and the relaxation keeps the starting symmetry unless such an order lowers it. All this is at 0 K, for perfectly ordered crystals, without zero-point energy, spin–orbit coupling, a Hubbard U or long-range dispersion forces. VASP gives the energies, forces and stresses, and our own optimiser moves the atoms and the cell, with the stress corrected for the finite cutoff."}, "structure": {"cell": {"a": 8.034, "c": 4.558}, "sites": [["La", "2a", 0, 0, 0], ["La", "4h", 0.1751, 0.6751, 0.5], ["Si", "4g", 0.3923, 0.8923, 0]], "relaxed_in": "LAK", "starting_structure": "a calculated one from the Materials Project", "before_relaxation": {"space_group": "P4/mbm", "cell": {"a": 7.956, "c": 4.459}, "sites": [["La", "2a", 0, 0, 0], ["La", "4h", 0.1759, 0.6759, 0.5], ["Si", "4g", 0.391, 0.891, 0]]}}, "values": {"volume_Å3_per_atom": 29.42, "density_g_per_cm3": 5.34, "formation_energy_eV_per_atom": -0.613, "band_gap_eV": 0.0, "magnetic_order": "ferromagnetic", "net_spin_moment_μB_per_formula_unit": 0.68, "largest_atomic_spin_moment_μB": 0.1}, "notes_on_the_results": {"notes": ["Relaxed La₃Si₂: space group P4/mbm, 10 atoms in the primitive cell, 29.42 Å³ per atom, 5.34 g/cm³", "Neighbours: La1 has 4 Si at 3.27 Å and 8 La at 3.74 Å. La2 has 6 Si (4 at 3.26 and 2 at 3.36 Å) and 5 La (4 at 3.74 and 1 at 3.98 Å). Si has 1 Si at 2.45 Å and 8 La (4 at 3.26, 2 at 3.27 and 2 at 3.36 Å).", "Formation energy: −0.613 eV per atom, from double hcp La (space group P6_3/mmc, antiferromagnetic in LAK, unlike the real metal) and Si (space group Fd-3m).", "Magnetism: undecided, since no order with opposed spins was tried. The results here are for parallel spins, which make it ferromagnetic, with a net moment of 0.68 μB per formula unit (μ₀M = 0.054 T). The moments within atomic spheres, whose radii are about 0.4 of each atom's shortest bond and so grow with it, are La1 0.10, La2 0.09 μB. DFT often gives a metal weak moments that the real one lacks, so these may not be real.", "This is the lowest state found from two collinear starts. On the structure relaxed from parallel spins, rougher runs with fewer k-points give the states these energies in meV per La: parallel, −2.5; no moments, 0. With each relaxed and with the full k-points, the best other state lies 3.4 meV per La higher.", "Band gap (LAK): none, so it is a metal. The density of states at the Fermi level, averaged over about 0.1 eV, is 0.75 per eV per atom. Its spin polarisation is 28%, in favour of the majority spin."]}, "run_times": {"this_calculation": ["VASP, LAK single point, 4 runs (10 atoms): from 2.2 min (80 k-points, light settings) to 6.1 min (80 k-points, spin-polarised, light settings) on 4 vCPUs (Intel Xeon), summing to 16 min.", "VASP, LAK single point (10 atoms, 160 k-points, spin-polarised): 2.9 min on 16 vCPUs (Intel Xeon).", "The learned potential PET-OMat, finite-difference Hessian to precondition DFT's relaxation, 2 runs (10 atoms): 9 to 10 s each on 4 vCPUs (AMD EPYC).", "VASP, LAK relaxation (10 atoms, 72 k-points, 6 steps): 9.5 min on 4 vCPUs (Intel Xeon).", "VASP, LAK relaxation (10 atoms, 72 k-points, spin-polarised, 3 steps): 4.9 min on 16 vCPUs (Intel Xeon).", "VASP, LAK single point with band energies (10 atoms, 160 k-points, bands at 66 k-points, spin-polarised): 6.4 min on 16 vCPUs (Intel Xeon).", "Together these used 5.5 vCPU-hours."]}}